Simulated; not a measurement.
{"formula": "LiBa4Pu3O12", "space_group": "C2/m", "property": "relaxed structure and formation energy", "method": {"name": "r²SCAN", "program": "dft", "known_error": "On compounds of Pa to Cm in our tests, with or without rVV10, it missed over 50 measured formation enthalpies by 0.07 to 0.08 eV per atom and 147 volumes by 2.2% on average."}, "notes": ["A learned potential took the relaxation's first steps, and DFT finished it. No distortion of lower symmetry was looked for, except any that an order of spins or orbitals brings, so the crystal may be unstable against one.", "The values with spin–orbit coupling rest on a further run, with no atom moved and the spins started along c. All the others leave it out. With Pa to Cm we haven't tested the coupling's effect on the formation energy against measurement, and it can differ much between functionals and between programs.", "The hull is built from a list of measured and predicted phases of these elements, in the same method. Most of those were relaxed by a learned potential and then loosely by DFT, which in a few left the potential's cell as it was.", "In our tests the cohesive energies of Th to Cm missed by up to 1 eV per atom.", "The density takes Pu's mass number as 244.", "A label such as Ba1 counts that element's sites, in the structure's order.", "The formation energy is relative to bcc Li, bcc Ba, distorted δ-Pu (not its usual form, antiferromagnetic in r²SCAN, unlike the real metal) and O₂ molecules.", "A partly filled 5f shell has several states in r²SCAN, and a calculation can end in one that is up to 0.1 eV per atom above the lowest, with another gap and another ranking of the magnetic orders. An order of the 5f electrons can distort a crystal far more here than it really does: in our tests it strained a cubic one by 3.5%.", "The moments on plutonium are the spins alone, without the orbital moment, which opposes the spin and is usually as large or larger. The real moments on plutonium, and their order, may be quite different, or they may vanish.", "Plutonium has no stable isotope, so this crystal is radioactive.", "r²SCAN can choose the wrong magnetic order, or give one to a crystal that really has none."], "caution": "Some of these results are doubtful; see the notes after them.", "values": {"formation_energy_eV_per_atom": -3.092, "energy_above_hull_meV_per_atom": 0, "cohesive_energy_eV_per_atom": 5.77, "band_gap_eV": 0.9, "gap_is_direct": false, "least_direct_gap_eV": 0.99, "density_g_per_cm3": 7.62, "volume_Å3_per_atom": 16.13, "magnetic_order": "ferrimagnetic", "kind_of_order_is_decided_in_this_method": false, "net_moment_μB_per_formula_unit": 3.0, "formation_energy_with_spin_orbit_eV_per_atom": -3.142, "band_gap_with_spin_orbit_eV": 0.9, "dimensions_of_bonding": 3, "is_polar": false, "nearest_neighbours_Å": {"Pu–O": 2.01, "Li–O": 2.34, "Ba–O": 2.7}, "neighbours": {"Li": "6 O (2 at 2.34 and 4 at 2.35 Å) [LiO₆ octahedron]", "Ba1": "12 O (4 at 2.70 to 2.75 and 8 at 3.23 to 3.30 Å) [distorted BaO₁₂ cuboctahedron]", "Ba2": "12 O (8 at 2.87 to 2.92 and 4 at 3.37 to 3.43 Å) [distorted BaO₁₂ cuboctahedron]", "Ba3": "12 O at 2.82 to 3.25 Å [distorted BaO₁₂ cuboctahedron]", "Pu1 and Pu2": "6 O at 2.01 to 2.19 Å [PuO₆ octahedron]", "O1": "2 Pu at 2.18 Å (161° apart) and 4 Ba (1 at 2.70, 2 at 3.08 and 1 at 3.43 Å)", "O2": "1 Pu at 2.01 Å, 1 Li at 2.34 Å and 4 Ba (1 at 2.75, 2 at 3.09 and 1 at 3.37 Å)", "O3": "2 Pu at 2.18 and 2.19 Å (164° apart) and 4 Ba (2 at 2.82 to 2.87 and 2 at 3.25 to 3.30 Å)", "O4": "1 Pu at 2.01 Å, 1 Li at 2.35 Å and 4 Ba at 2.89 to 3.23 Å"}, "shortest_distances_of_other_pairs_Å": {"Li–Ba": 3.73, "Ba–Pu": 3.73}, "lowest_mixture_of_other_formulas": [{"formula": "BaPuO3", "space_group": "Pnma", "share_of_atoms": 0.5, "formation_energy_eV_per_atom": -3.34, "structure_is_from": "the Materials Project"}, {"formula": "LiBa2PuO6", "space_group": "C2/m", "share_of_atoms": 0.5, "formation_energy_eV_per_atom": -2.827, "structure_is_from": "Alexandria"}], "energy_above_that_mixture_meV_per_atom": -8}, "structure": {"cell": {"a": 8.616, "b": 12.264, "c": 7.468, "beta": 125.13}, "sites": [["Li", "2a", 0, 0, 0], ["Ba", "2c", 0, 0, 0.5], ["Ba", "2d", 0, 0.5, 0.5], ["Ba", "4e", 0.25, 0.25, 0], ["Pu", "2b", 0, 0.5, 0], ["Pu", "4f", 0.25, 0.25, 0.5], ["O", "4h", 0, 0.2203, 0.5], ["O", "4i", 0.2438, 0, 0.9487], ["O", "8j", 0.0876, 0.3733, 0.2461], ["O", "8j", 0.1597, 0.1357, 0.2681]], "relaxed_in": "r²SCAN", "before_relaxation": {"source": "a calculated one from the Alexandria database", "space_group": "Im-3m", "cell": {"a": 8.687}, "sites": [["Li", "2a", 0, 0, 0], ["Ba", "8c", 0.25, 0.25, 0.25], ["Pu", "6b", 0, 0.5, 0.5], ["O", "12d", 0.25, 0, 0.5], ["O", "12e", 0.2668, 0, 0]]}}, "notes_on_the_results": {"notes": ["The crystal's relaxation began in space group Im-3m with 20 atoms in the primitive cell, and didn't keep that symmetry.", "Through its 6 O, Li shares faces with 8 Ba, and corners with 6 Pu. Through its 12 O, each Ba shares faces with 2 Li, 6 Ba and 6 Pu, and corners with 12 Ba. Through its 6 O, each Pu shares faces with 8 Ba, and corners with 2 Li and 4 Pu (Pu–O–Pu 161 to 164°).", "Another structure of this formula, one from Alexandria in space group Im-3m, lies 10 meV per atom above the crystal.", "The magnetic order is undecided, since the lowest states are too close to rank with confidence.", "The gap depends on the order: in r²SCAN and on the same k-points, another state, with opposed spins and no net moment, has a gap that is 0.30 eV wider.", "The starting structure's symmetry leaves electrons in a partly filled degenerate level, so strains that split it were tried too, and led to this state.", "Spin–orbit coupling, which the search of orders leaves out, splits an f shell's levels by itself, so the real crystal may gain nothing by distorting.", "The band gap is indirect, from Γ to the zone-boundary point k = (0, 1, 0.5). Both edges of the gap belong to the majority spin. The least direct gap within one spin lies at Γ. r²SCAN puts the filled 5f levels of plutonium too high and the empty ones too low, so the real gap may be much wider than r²SCAN's, as it was by 1.5 to 2 eV in our tests of three dioxides. Here k is in the reciprocal axes of the conventional cell."]}, "run_times": {"relaxation_and_ground_state": ["The learned potential PET-OMat, first guess at the structure, which DFT may not use (20 atoms): 12 s on 4 vCPUs (Intel Xeon).", "r²SCAN single point, 16 runs (20 atoms): from 12 s (4×4×4 k-mesh, light settings) to 4.4 min (32 k-points, spin-polarised, light settings) on 4 vCPUs (AMD EPYC), summing to 18 min.", "r²SCAN single point, 27 runs (spin-polarised): from 13 s (40 atoms, 32 k-points, light settings) to 4.7 min (40 atoms, 16 k-points, light settings) on 16 vCPUs (AMD EPYC), summing to 37 min.", "r²SCAN relaxation, 6 runs (spin-polarised): from 51 s (20 atoms, 5×5×5 k-mesh, 5 steps) to 26 min (20 atoms, 4×4×4 k-mesh, 20 steps) on 16 vCPUs (AMD EPYC), summing to 38 min.", "r²SCAN relaxation, with its SCF unconverged (20 atoms, 4×4×4 k-mesh, spin-polarised): 1.7 min on 16 vCPUs (AMD EPYC).", "r²SCAN single point with band energies, 3 runs (20 atoms, spin-polarised): from 49 s (36 k-points, bands at 18 k-points) to 91 s (108 k-points, bands at 136 k-points) on 16 vCPUs (AMD EPYC), summing to 3.7 min.", "r²SCAN+SOC single point with band energies (20 atoms, 36 k-points, bands at 18 k-points): 8.7 min on 16 vCPUs (AMD EPYC).", "Together these used 25 vCPU-hours."]}}